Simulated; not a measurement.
{"formula": "Fe13Ir3", "space_group": "P4/mmm", "property": "magnetic ground state among collinear orders", "method": {"name": "r²SCAN", "program": "dft", "known_error": "On metals of V to Ni other than oxides and halides in our tests, it told rightly whether a magnet has a net moment or is an antiferromagnet in 82 of 96, made strong magnets' net moments 14% too large on average, and gave moments to 13 of 22 that have no magnetic order. Its competing phases and elements may have used any of our builds. Put on one zero, their energies agreed within 0.13 meV per atom in nine of ten, but about one magnetic run in fifty ended in another state."}, "notes": ["The moments are spins alone, and a site's is that within a sphere whose radius is about 0.4 of its atom's shortest bond.", "A label such as Fe1 counts that element's sites, in the structure's order.", "The values with spin–orbit coupling rest on a further run, with no atom moved and the spins started along c. All the others leave it out.", "Moments that are too large can reverse the polarisation's sign, as they do in iron.", "In our tests r²SCAN made most magnetic metals' net moments too large, a few by over half. A weak moment can be several times too large, and even a large one may not be real.", "The magnetic orders were compared without spin–orbit coupling, which is strong on Ir, and can change which is lowest."], "caution": "Some of these results are doubtful; see the notes after them.", "values": {"magnetic_order": "ferromagnetic", "kind_of_order_is_decided_in_this_method": true, "net_moment_μB_per_formula_unit": 38.75, "magnetisation_T": 2.27, "site_moments_μB": {"Fe1": 2.77, "Fe2": 2.89, "Fe3": 2.88, "Fe4": 2.99, "Ir1": 0.78, "Ir2": 0.74, "Ir3": 0.76}, "spin_polarisation_at_fermi_level_percent": -19, "with_spin_orbit": {"sizes_of_spin_moments_μB": {"Fe": {"from": 2.77, "to": 2.99}, "Ir": 0.74}, "net_spin_moment_μB_per_formula_unit": 38.72}, "without_it_on_the_same_k_points": {"sizes_of_spin_moments_μB": {"Fe": {"from": 2.78, "to": 3.0}, "Ir": 0.77}, "net_spin_moment_μB_per_formula_unit": 38.85}, "list_of_orders": [{"order": "parallel spins", "energy_meV_per_magnetic_atom": 0}, {"order": "spins opposed in none of the Fe1–Fe4 pairs at 2.50 Å, none of the Fe3–Fe4 pairs at 2.52 Å and half of the Fe2–Fe4 pairs at 2.54 Å", "energy_meV_per_magnetic_atom": 123}, {"order": "spins opposed in all of the Fe1–Fe4 pairs at 2.50 Å, none of the Fe3–Fe4 pairs at 2.52 Å and none of the Fe2–Fe4 pairs at 2.54 Å", "energy_meV_per_magnetic_atom": 126}]}, "structure": {"cell": {"a": 5.85, "c": 5.826}, "sites": [["Fe", "1a", 0, 0, 0], ["Fe", "2e", 0, 0.5, 0.5], ["Fe", "2f", 0, 0.5, 0], ["Fe", "8r", 0.2472, 0.2472, 0.2471], ["Ir", "1b", 0, 0, 0.5], ["Ir", "1c", 0.5, 0.5, 0], ["Ir", "1d", 0.5, 0.5, 0.5]], "relaxed_in": "r²SCAN", "starting_structure": "a calculated one, made by putting other elements into a structure from the Materials Project or the Crystallography Open Database and relaxing it with the learned potential PET-OMat"}, "ground_state": {"method": "r²SCAN", "program": "dft", "energy_above_hull_meV_per_atom": 0}, "notes_on_the_results": {"notes": ["By their coarse meshes of k-points, the list's energies can be several meV off.", "The polarisation is averaged over about 0.1 eV, and is negative since it favours the minority spin.", "This is the lowest state found from 18 collinear starts. The list's distances and energies, per Fe, are from rougher runs with fewer k-points, on the structure relaxed from parallel spins. With the two compared states relaxed and with the full k-points, the best other state lies 111 meV per Fe higher. The list leaves out further states, from +229 up."]}}